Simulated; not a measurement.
{"property": "how strain changes a hop's barrier", "host": "wurtzite AlN", "formula": "AlN", "defect": "an interstitial Zn", "symbol": "Zn_i", "method": "Plane-wave PAW DFT, in a supercell of 160 sites with one k-point away from Γ, Gaussian smearing of 0.01 eV and no symmetry, at 0 K and without vibrations, dispersion or spin–orbit coupling. The starts are the lowest form and the highest saddle of the lowest path for long-range travel that a search with elastic bands had found in r²SCAN, without strain and with an older build. r²SCAN relaxed the atoms to 0.005 eV/Å without strain, and to 0.01 at each strain of the series. The saddle, to twice those forces, came from a minimum-mode search that tested its curvature and order once but not its ends, and was mostly followed by relaxations across that mode and our own Newton steps along it. HSE06 and PBEsol each moved the atoms again, without strain. Each method has its own lattice and elastic constants, and its cutoff's middle is 570 eV in r²SCAN, 510 eV in HSE06 and 510 eV in PBEsol. Each relaxed cell was searched for lower electronic states. A strained one starts from the unstrained structure and magnetic order, so another form may come lower under strain. Dipoles come from the stress less the perfect supercell's, averaged over the defect's own symmetry.", "known_error": "This kind missed its check against measurements. The main methods missed five measured migration volumes, all small, by 93% of their mean size on average. Only one was in a host with a gap, germanium, where r²SCAN has the right sign but over twice the size. No saddle's anisotropy was checked. A migration volume can depend on the supercell's size, mostly in oxides and Ge. In r²SCAN a larger supercell changed 13 of 77 migration volumes by over 10% and 0.5 Å³, with a median of 19% among those. Ten of them were among the 32 in oxides, and two among the five in Ge.", "definitions": "Strain and stress are positive in tension. The conventional cell's a lies along x and its b in the plane of x and y, and tensors are listed as xx, yy, zz, yz, xz and xy. The elastic dipole is minus the formation energy's slope in the strain, with the atoms' chemical potentials fixed. The relaxation volume is that energy's slope in the pressure, where 1 Å³ is 6.24 meV/GPa. It's the crystal's change of volume at a fixed number of sites. An atom's listed neighbours are only its nearest, and may leave out bonds that are over about a tenth longer. The barrier is the saddle's energy over the lowest form's, which needn't lie beside it, and leaves out the defect's formation. The migration dipole is the saddle's less the mean over the lowest form's orientations, and a positive migration volume means that pressure raises the barrier. Under biaxial strain the crystal is a film on the named plane with a free face, and under uniaxial stress a bar along the named direction with free sides, both by linear elasticity. Slopes are for the printed orientation under each equivalent plane or direction. The series takes at each sign the one that lowers the energy most, as if the defect could turn, and does so for the form and the saddle separately, so it gives the easiest copy of this hop, which needn't be enough for long-range travel. The barrier's slopes hold only while a strain splits the lowest form's orientations by less than kT.", "notes": ["Another saddle on the path lay within 0.15 eV of this one, and could become the highest under strain.", "This charge needn't be the stable one at a given Fermi level.", "Without strain, one such path runs only within one plane, or any equivalent one, and the search found none as low that spreads further."], "host_crystal": {"space_group": "P6_3mc", "a_b_c_Å": {"r²SCAN": [3.107, 3.107, 4.979], "HSE06": [3.105, 3.105, 4.968], "PBEsol": [3.113, 3.113, 4.982]}, "volume_per_atom_Å3": {"r²SCAN": 10.41, "HSE06": 10.37, "PBEsol": 10.45}, "bulk_modulus_GPa": {"r²SCAN": 210, "HSE06": 212, "PBEsol": 200}, "elastic_constants_in_r²SCAN_GPa": {"C11": 407, "C12": 137, "C13": 105, "C33": 383, "C44": 123, "C66": 135}, "band_gap_eV": {"r²SCAN": 4.91, "HSE06": 5.62, "PBEsol": 4.11}, "gap_under_pressure_meV_per_GPa": {"r²SCAN": 42.1, "HSE06": 43.7, "PBEsol": 41.2}}, "lowest_form": {"charge": 0, "net_spin_μB": 0, "structure_in_r²SCAN": {"point_group_within_0.1_Å": "m", "in_words": "One Zn lies between the sites, with 1 N at 1.92 Å, 2 N at 2.17 to 2.18 Å, 5 Al at 2.22 to 2.45 Å and 1 Al at 2.67 Å. One N has 3 Al at 1.85 to 1.92 Å, 1 Zn at 1.92 Å and 1 Al at 2.13 Å, and lies 0.83 Å from a site of N, which in the perfect crystal has 4 neighbours at a mean 1.89 Å. The host's other largest moves are Al by 0.63 Å, Al by 0.34 Å, Al by 0.33 Å and N by 0.32 Å.", "nearest_atoms_Å": ["N 0.54 -0.31 0.73", "Zn -0.54 0.31 -0.73", "Al 2.14 -1.23 0.61", "Al 0.68 1.60 0.78", "Al -1.05 -1.39 0.77", "Al 0.57 -0.33 2.86", "N -2.50 -0.34 -0.05", "N -0.95 2.34 -0.04", "Al 0.46 -0.26 -2.62", "Al -0.95 2.32 -2.07", "Al -2.48 -0.34 -2.07", "Al -2.57 1.49 0.56", "N 0.64 1.63 -2.86"]}, "Bader_charges_and_volumes_in_r²SCAN": "Zn -0.33 e and 14.2 Å³; N -2.31 e and 15.0 Å³; the perfect host's Al +2.50 e and 3.7 Å³; the perfect host's N -2.50 e and 17.1 Å³", "elastic_dipole_eV": {"r²SCAN": [14.5, 18.2, 34.4, -0.5, 0.9, 3.2], "HSE06": [14.6, 18.4, 34.6, -0.6, 1.0, 3.2], "PBEsol": [14.1, 17.3, 31.6, -0.4, 0.7, 2.8]}, "relaxation_volume_Å3": {"r²SCAN": 17.7, "HSE06": 17.6, "PBEsol": 17.4}}, "saddle": {"charge": 0, "net_spin_μB": 0, "structure_in_r²SCAN": {"point_group_within_0.1_Å": "m", "in_words": "One Zn lies between the sites, with 3 N at 1.97 to 2.10 Å and 6 Al at 2.27 to 2.44 Å. The host's other largest moves are N by 0.40 Å, N by 0.39 Å, Al by 0.38 Å and Al by 0.37 Å.", "nearest_atoms_Å": ["Zn 0.00 0.00 0.00", "N 0.15 -1.68 1.01", "N -1.38 0.97 1.02", "N 1.71 0.99 0.71", "Al -1.28 0.93 -1.63", "Al 0.16 -1.57 -1.64", "Al -1.53 -0.88 1.50", "Al 1.66 0.96 -1.36", "Al 1.81 -0.84 1.39", "Al 0.17 1.99 1.39"]}, "Bader_charges_and_volumes_in_r²SCAN": "Zn -0.43 e and 13.3 Å³", "elastic_dipole_eV": {"r²SCAN": [17.3, 15.8, 39.1, -0.5, -0.9, 1.3], "HSE06": [17.8, 16.1, 39.2, -0.6, -1.0, 1.5], "PBEsol": [17.1, 15.6, 36.0, -0.5, -0.8, 1.2]}, "relaxation_volume_Å3": {"r²SCAN": 19.1, "HSE06": 19.2, "PBEsol": 19.0}}, "hop": {"largest_moves_between_its_ends": "Zn by (-0.5, 0.8, 0.0) Å", "barrier_eV": {"r²SCAN": 0.38, "HSE06": 0.43, "PBEsol": 0.41}, "migration_dipole_eV": {"r²SCAN": [1.0, -0.5, 4.7, -0.5, -0.9, 1.3], "HSE06": [1.3, -0.4, 4.6, -0.6, -1.0, 1.5], "PBEsol": [1.4, -0.1, 4.4, -0.5, -0.8, 1.2]}, "migration_volume_Å3": {"r²SCAN": 1.5, "HSE06": 1.6, "PBEsol": 1.6}, "slopes_of_the_barrier": {"meV_per_%_of_biaxial_strain": {"(0 0 1)": {"r²SCAN": 22, "HSE06": 17, "PBEsol": 13}}, "meV_per_%_of_strain_under_uniaxial_stress": {"[1 0 0], [1 1 0]": {"r²SCAN": -2, "HSE06": -5, "PBEsol": -5}, "[0 1 0]": {"r²SCAN": 27, "HSE06": 28, "PBEsol": 23}}}, "classical_rates_with_an_assumed_prefactor_of_1e13_per_s": {"at_400_°C": {"log10_of_hops_per_s": {"r²SCAN": 10.1, "HSE06": 9.8, "PBEsol": 10.0}, "factor_at_1_GPa_of_pressure": {"r²SCAN": 0.85, "HSE06": 0.85, "PBEsol": 0.84}, "range_of_the_methods_in_decades": 0.3}, "at_1000_°C": {"log10_of_hops_per_s": {"r²SCAN": 11.5, "HSE06": 11.3, "PBEsol": 11.4}, "factor_at_1_GPa_of_pressure": {"r²SCAN": 0.92, "HSE06": 0.92, "PBEsol": 0.91}, "range_of_the_methods_in_decades": 0.2}}}, "agreement_of_the_methods": "Each of the defect's volumes and slopes has 3 methods. Of the 5 that aren't close to zero, they agree on every sign, and their range is a median 11% of the largest size.", "series_in_r²SCAN": {"hydrostatic_pressure": {"volume_change_%": [-1.5, 0.0, 1.5], "pressure_GPa": [3.24, 0.0, -3.05], "lowest_form": {"change_in_formation_energy_meV": [350, 0, -343], "mean_distance_from_Zn_to_its_1_nearest_N_Å": [1.91, 1.919, 1.928]}, "saddle": {"change_in_formation_energy_meV": [379, 0, -372], "mean_distance_from_Zn_to_its_3_nearest_N_Å": [2.0, 2.015, 2.029]}, "barrier_eV": [0.412, 0.383, 0.354]}, "biaxial_strain_on_(0 0 1)": {"strain_%": [-2.0, -1.0, 0.0, 1.0, 2.0], "stress_GPa": [-10.58, -5.08, 0.0, 4.68, 8.97], "volume_change_per_unit_strain": 1.45, "lowest_form": {"change_in_formation_energy_meV": [224, 125, 0, -150, -324], "mean_distance_from_Zn_to_its_1_nearest_N_Å": [1.893, 1.906, 1.919, 1.93, 1.939]}, "saddle": {"change_in_formation_energy_meV": [186, 104, 0, -125, -271], "mean_distance_from_Zn_to_its_3_nearest_N_Å": [1.995, 2.004, 2.015, 2.026, 2.038]}, "barrier_eV": [0.345, 0.363, 0.383, 0.407, 0.436]}, "uniaxial_stress_along_[1 0 0]_unless_another_is_named": {"strain_%": [-1.0, 0.0, 1.0], "stress_GPa": [-3.56, 0.0, 3.39], "volume_change_per_unit_strain": 0.52, "lowest_form": {"direction": ["[1 0 0]", null, "[1 1 0]"], "change_in_formation_energy_meV": [22, 0, -100], "mean_distance_from_Zn_to_its_1_nearest_N_Å": [1.911, 1.919, 1.917]}, "saddle": {"direction": ["[0 1 0]", null, "[1 0 0]"], "change_in_formation_energy_meV": [19, 0, -52], "mean_distance_from_Zn_to_its_3_nearest_N_Å": [2.016, 2.015, 2.023]}, "barrier_eV": [0.381, 0.383, 0.43]}}, "run_times": ["r²SCAN relaxation and search for lower states of the perfect supercell, in the DFT code (160 atoms): 79 s on 8 vCPUs (AMD EPYC).", "r²SCAN relaxation and search for lower states, in the DFT code (161 atoms): 250 s on 8 vCPUs (Intel Xeon).", "r²SCAN relaxations and searches for lower states under strain of the perfect supercell, in the DFT code, 5 runs (160 atoms): 119 to 241 s each on 8 vCPUs (AMD EPYC).", "r²SCAN relaxations and searches for lower states under strain, in the DFT code (161 atoms): 558 s on 8 vCPUs (AMD EPYC).", "r²SCAN saddle search and search for lower states, in the DFT code (161 atoms): 423 s on 8 vCPUs (AMD EPYC).", "r²SCAN saddle searches and searches for lower states under strain, in the DFT code (161 atoms): 1,488 s on 8 vCPUs (Intel Xeon).", "HSE06 relaxation and search for lower states of the perfect supercell, in the DFT code (160 atoms): 27 s on one H200.", "HSE06 relaxation and search for lower states, in the DFT code (161 atoms): 27 s on one H200.", "HSE06 saddle search and search for lower states, in the DFT code (161 atoms): 21 s on one H200.", "PBEsol relaxation and search for lower states of the perfect supercell, in the DFT code (160 atoms): 36 s on 8 vCPUs (AMD EPYC).", "PBEsol relaxation and search for lower states, in the DFT code (161 atoms): 81 s on 8 vCPUs (Intel Xeon).", "PBEsol saddle search and search for lower states, in the DFT code (161 atoms): 50 s on 8 vCPUs (AMD EPYC)."]}